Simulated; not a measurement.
{"formula": "Ni3V2O8", "space_group": "Cmce", "property": "the elastic constants, and the bulk, shear and Young's moduli", "method": {"name": "small strains, starting from the crystal as relaxed in PBE+D3", "program": "our DFT code", "run_in": "PBE+D3", "as_run": ["Our DFT code strained the relaxed crystal, in PBE+D3."], "in_general": "The cell is strained slightly along each independent direction, its atoms are relaxed, and the elastic constants are read from the stresses, in the ground state's own method and magnetic order. The moduli are Hill's means for a dense polycrystal at 0 K. They say how a perfect crystal gives at first, and nothing of when it yields or breaks. Our DFT code, VASP or ABINIT gives the forces and stresses, and our own scripts fit the constants to them. Outside our DFT code they also relax the atoms, and they correct VASP's stress for its cutoff."}, "notes": ["Our DFT code strained the relaxed crystal, in PBE+D3."], "caution": "Some of these results are doubtful; see the notes after them.", "structure": {"cell": {"a": 5.879, "b": 11.407, "c": 8.192}, "sites": [["Ni", "4a", 0, 0, 0], ["Ni", "8e", 0.25, 0.1303, 0.25], ["V", "8f", 0, 0.125, 0.6179], ["O", "8f", 0, -0.0003, 0.2459], ["O", "8f", 0, 0.2473, 0.2325], ["O", "16g", 0.2383, 0.1187, 0.4968]], "relaxed_in": "PBE+D3", "starting_structure": "a measured one from the Crystallography Open Database"}, "values": {"bulk_modulus_in_GPa": 142, "shear_modulus_in_GPa": 64, "Young's_modulus_in_GPa": 167}, "notes_on_the_results": {"notes": ["Elastic constants in GPa (atoms relaxed under strains of about 1%, x along a and y in the plane of a and b, averaged over magnetic domains): C₁₁ = 223, C₁₂ = 99.9, C₁₃ = 98.2, C₂₂ = 240, C₂₃ = 99.3, C₃₃ = 225, C₄₄ = 59.4, C₅₅ = 69.3, C₆₆ = 62.2.", "A polycrystal, by Hill's mean: bulk modulus 142 GPa, shear modulus 64.1 GPa, Young's modulus 167 GPa, Poisson's ratio 0.30."], "on_the_method": {"caveats": ["D3's coefficients change steeply with this crystal's size, which may have given it a false cell, energy, modulus or magnetic order."]}}, "run_times": {"this_calculation": ["Our DFT code, PBE+D3 relaxation in a fixed cell for the elastic constants, 9 runs (26 atoms, 220 k-points, spin-polarised): from 66 s (4 steps) to 3.1 min (5 steps) on 16 vCPUs, summing to 15 min."]}}